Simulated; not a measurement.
{"subject": "Diffusion of one Mo adatom on W(100)", "series": ["Adatoms on W(100), in which the adatom changes", "Mo adatoms on metals' bcc (100) faces, in which the substrate's metal changes"], "substrate": "The cell has W₉₆ and one adatom, in 12.65 × 12.65 Å at 90°, and is 23.4 Å high. It was cut from the bcc crystal (a = 3.162 Å in r²SCAN+rVV10), and its lowest 32 atoms are held. The clean slab was relaxed in each semilocal method, also from one random shake, after which it distorted by up to 0.27 Å in r²SCAN+rVV10 (which lowers the cell by 1.60 eV). Each method keeps its own lowest structure, and the others' began from r²SCAN+rVV10's. No other reconstruction was tried, whatever the real face does.", "method": {"r²SCAN+rVV10": "Plane-wave PAW in the DFT code, with a cutoff of 450 eV (the middle of a smooth one), 3 × 3 k-points centred on Γ, Gaussian smearing of 0.15 eV extrapolated to zero, and a dipole correction. Spin is collinear, with a free moment. Each site and saddle is converged to 0.03 eV/Å on DFT's own forces, and each saddle's DFT curvature along its path is negative or nearly zero, unless a doubt says otherwise. Forces had an SCF tolerance of 1e-6 eV an atom, which is looser than the default. Each energy had the default, and the program's search for lower electronic states. In a magnetic slab that search keeps the order of the slab's moments.", "PBEsol": "Converged in the same way at its own lattice constant (-0.2%), with a cutoff of 420 eV. r²SCAN+rVV10's points didn't give its barriers, so it had a search of its own, from those paths.", "RPBE": "Converged in the same way at its own lattice constant (+1.1%), with a cutoff of 420 eV. Its points began at r²SCAN+rVV10's, and it had no search of its own for other sites or paths.", "search": "The learned potential PET-MAD-S v1.6.0, corrected to this case's 44 r²SCAN+rVV10 points, proposed the structures. From 9 unlike places it found 1 site and traced 2 paths between sites, and 5 exchanges with one surface atom, of which DFT followed the lowest if it came within about 0.6 eV of the hops. Every energy here is DFT's, but which sites a saddle joins, and the stability of each point in other directions, rest on that corrected potential.", "left_out": "The energies have no zero-point or thermal part, and no spin–orbit coupling. The cell is neutral, and the surface has no defects but those named."}, "known_errors": ["Against 87 measured barriers on flat faces, mostly of metals, r²SCAN+rVV10's median error is 26% (0.08 eV), more often too high than too low, which misses our mark of 20%. Between cases that share an adatom or a substrate and differ by over 0.1 eV, it has the right order in 169 of 186 pairs, with a mean error of 47% of the mean difference. The measurements have errors too, and those of different laboratories sometimes differ severalfold. On the 67 that all three have, the median errors are 25% in r²SCAN+rVV10, 26% in PBEsol and 19% in RPBE.", "Against 26 measured adsorption energies of metal atoms, nearly all on metals, r²SCAN+rVV10's median error is 26% (0.53 eV; always guessing the measured median gives 15%), and it binds too strongly in 21. That misses our mark of 10%.", "A harder search from other starts, begun on another potential, was made for 24 random cases of this sort. It changed none of 31 barriers by over 0.03 eV, and 2 more had a value in only one of the searches. Rearranged structures are only met by chance, and it met one over 0.1 eV below the usual search's lowest in 1 of those cases. In one its lowest site was 1.6 eV (20%) higher.", "In 15 random cases on flat metals, two more layers with a finer k-mesh and more vacuum changed barriers by a mean of 0.01 eV (2% of their mean size) and at most 0.03 eV, and adsorption energies by a mean of 0.04 eV (1% or less of their mean size) and at most 0.14 eV. In 1 case the larger cell gave no barrier. In one more the two cells' lowest sites were unlike structures, 2.8 eV apart.", "In 11 random cases on flat metals, a wider cell changed barriers by a mean of 0.01 eV (3% of their mean size) and at most 0.07 eV, and adsorption energies by a mean of 0.04 eV (1% of their mean size) and at most 0.11 eV. In one more the two cells' lowest sites were unlike structures, 1.1 eV apart."], "meanings": "An adsorption energy is from the clean slab and the free atom, and is negative where the atom binds. A barrier for hopping is the highest saddle on the lowest route that was found from the adatom's lowest site to a copy of it, less that site's energy. A structure counts as rearranged, and not as a site, if an atom of the slab has left its place, or if the adatom lies over 2 Å below where it would touch the slab from above (by covalent radii). In an exchange the adatom takes a surface atom's place, and that atom becomes the adatom. Its barrier also counts from the lowest site.", "doubts": ["Some of these results are doubtful; see the notes after them."], "energies_eV": {"barrier for hopping, in the easiest direction": {"r²SCAN+rVV10": 1.84, "PBEsol": 1.803, "RPBE": 1.839}, "barrier for hopping, in any other direction": {"r²SCAN+rVV10": 2.343, "PBEsol": 2.351, "RPBE": 2.186}, "barrier for exchange with a surface atom": {"r²SCAN+rVV10": 2.359, "PBEsol": 2.072, "RPBE": 2.186}, "adsorption energy": {"r²SCAN+rVV10": -6.028, "PBEsol": -7.187, "RPBE": -5.781}}, "agreement_between_methods": ["The barrier for hopping spans 0.037 eV among these 3 methods, or 2% of their mean size.", "The adsorption energy spans 1.406 eV among these 3 methods, or 22% of their mean size.", "Of the easiest hop and exchange, the easiest hop is lower in r²SCAN+rVV10, PBEsol and RPBE.", "They agree on the sign of each energy that more than one of them gives."], "rates_per_second": {"about": "At 25, 100, 250 and 400 °C, for crossing one copy of that saddle from the site that its barrier counts from, by transition-state theory with no tunnelling or recrossing. Every method takes r²SCAN+rVV10's prefactors, which treat the adatom alone, on a held slab, as a quantum harmonic oscillator. The prefactors haven't been checked against measurements, and an error of 0.1 eV in a barrier changes a rate 49-fold at 25 °C and 5.6-fold at 400 °C.", "hopping, in the easiest direction": {"prefactor": "4.9e12, 4.8e12, 4.8e12, 4.8e12 (from vibrations of 4.2, 4.2 and 6.6 THz at the site, and 4.0 and 6.1 THz across the saddle)", "r²SCAN+rVV10": "3.8e-19, 6.8e-13, 9.0e-6, 8.0e-2", "PBEsol": "1.6e-18, 2.1e-12, 2.0e-5, 1.5e-1", "RPBE": "4.0e-19, 7.0e-13, 9.2e-6, 8.1e-2", "fastest_over_slowest": "4.2, 3.2, 2.3, 1.9"}, "hopping, in any other direction": {"prefactor": "5.0e12, 4.9e12, 4.9e12, 4.9e12 (from vibrations of 4.2, 4.2 and 6.6 THz at the site, and 4.1 and 5.9 THz across the saddle)", "r²SCAN+rVV10": "1.2e-27, 1.1e-19, 1.3e-10, 1.4e-5", "PBEsol": "9.1e-28, 8.7e-20, 1.1e-10, 1.2e-5", "RPBE": "5.6e-25, 1.5e-17, 4.3e-9, 2.1e-4", "fastest_over_slowest": "6.2e2, 1.7e2, 39, 17"}, "exchange with a surface atom": {"prefactor": "4.9e12, 4.8e12, 4.8e12, 4.8e12 (assumed to be that for hopping in the easiest direction, so these rates may be tenfold off or more)", "r²SCAN+rVV10": "6.5e-28, 6.6e-20, 9.0e-11, 1.0e-5", "PBEsol": "4.6e-23, 5.0e-16, 5.2e-8, 1.5e-3", "RPBE": "5.5e-25, 1.4e-17, 4.2e-9, 2.1e-4", "fastest_over_slowest": "7.1e4, 7.5e3, 5.8e2, 1.4e2"}}, "routes_in_r²SCAN+rVV10": {"barrier for hopping, in the easiest direction": "On the corrected potential the route has 2 moves, of 3.2 and 3.2 Å, and advances by (3.2, 3.2) Å.", "barrier for hopping, in any other direction": "On the corrected potential the route has 2 moves, of 3.2 and 3.2 Å, and advances by (6.3, 0.0) Å.", "barrier for exchange with a surface atom": "On the corrected potential the W atom that is pushed out ends 4.5 Å from where the adatom was."}, "sites_and_saddles_in_r²SCAN+rVV10": {"lowest site": {"place": "0.3 Å from a fourfold hollow", "nearest_neighbours_A": "1 W at 2.54, 2 W at 2.58, 1 W at 2.64, 1 W at 2.96", "height_over_the_clean_slab's_outermost_atom_A": 1.43, "most_displaced_atom_of_the_slab": "W, by 0.27 Å", "adatom's_Bader_charge_e": -0.31, "adatom's_Hirshfeld_moment_muB": 0.01, "cell's_moment_muB": 0.13, "change_in_the_work_function_eV": -0.32, "atoms_around_the_adatom_A": "Mo 0.00 0.00 0.00; W 1.49 -1.49 -1.41; W 1.59 1.46 -1.40; W -1.46 -1.59 -1.40; W -1.58 1.58 -1.40; W 0.00 0.00 -2.96"}, "saddle of the hop in the easiest direction": {"energy_over_the_lowest_site_eV": 1.84, "place": "a bridge", "nearest_neighbours_A": "2 W at 2.31", "height_over_the_clean_slab's_outermost_atom_A": 1.11, "most_displaced_atom_of_the_slab": "W, by 0.34 Å", "adatom's_Bader_charge_e": -0.09, "adatom's_Hirshfeld_moment_muB": 0.38, "cell's_moment_muB": 1.45, "change_in_the_work_function_eV": -0.04, "adatom's_rough_share_of_the_motion_along_the_path": 0.91, "atoms_around_the_adatom_A": "Mo 0.00 0.00 0.00; W -0.07 2.07 -1.01; W 0.07 -2.07 -1.01; W 1.53 0.02 -2.53; W -1.53 -0.03 -2.53; W 2.92 -1.45 -1.07; W -2.92 1.45 -1.07; W 3.23 1.36 -1.07; W -3.24 -1.36 -1.07"}, "saddle of the hop in another direction": {"energy_over_the_lowest_site_eV": 2.343, "place": "a bridge", "nearest_neighbours_A": "2 W at 2.37", "height_over_the_clean_slab's_outermost_atom_A": 1.85, "most_displaced_atom_of_the_slab": "W, by 0.15 Å", "adatom's_Bader_charge_e": -0.05, "adatom's_Hirshfeld_moment_muB": 1.09, "cell's_moment_muB": 1.85, "change_in_the_work_function_eV": -0.24, "adatom's_rough_share_of_the_motion_along_the_path": 0.86, "atoms_around_the_adatom_A": "Mo 0.00 0.00 0.00; W -1.51 -0.09 -1.83; W 1.51 0.09 -1.83; W -0.01 1.61 -3.32; W 0.01 -1.61 -3.32; W 1.79 2.93 -1.83; W -1.79 -2.93 -1.83; W -1.76 3.29 -1.85; W 1.76 -3.30 -1.85"}, "saddle of the exchange": {"energy_over_the_lowest_site_eV": 2.359, "nearest_neighbours_A": "1 W at 2.41, 1 W at 2.66, 2 W at 2.68", "height_over_the_clean_slab's_outermost_atom_A": 0.66, "most_displaced_atom_of_the_slab": "W, by 1.63 Å, with its neighbours 1 W at 2.40, 1 Mo at 2.66, 1 W at 2.70, 1 W at 2.71 Å", "adatom's_Bader_charge_e": -0.13, "adatom's_Hirshfeld_moment_muB": -0.11, "cell's_moment_muB": 12.76, "change_in_the_work_function_eV": 0.05, "adatom's_rough_share_of_the_motion_along_the_path": 0.28, "atoms_around_the_adatom_A": "Mo 0.00 0.00 0.00; W -0.65 0.65 -2.23; W 1.88 -1.87 -0.10; W -2.35 -1.12 -0.63; W 1.12 2.36 -0.63; W -0.52 -2.47 -2.04; W 2.48 0.52 -2.04; W -2.26 2.27 -0.65; W 0.97 -0.97 -3.74"}, "end of the exchange": {"nearest_neighbours_A": "1 W at 2.56, 1 W at 2.64, 2 W at 2.70, 1 W at 2.75", "height_over_the_clean_slab's_outermost_atom_A": 0.03, "most_displaced_atom_of_the_slab": "W, by 2.89 Å, with its neighbours 1 W at 2.53, 1 Mo at 2.56, 2 W at 2.59, 1 W at 2.94 Å", "place": "in the place of the atom that it pushed out", "adatom's_Bader_charge_e": 0.16, "adatom's_Hirshfeld_moment_muB": 0.0, "change_in_the_work_function_eV": -0.32, "atoms_around_the_adatom_A": "Mo 0.00 0.00 0.00; W 1.52 -1.52 1.39; W 1.51 -1.51 -1.55; W 1.53 1.65 -1.49; W -1.65 -1.53 -1.49; W -1.65 1.65 -1.46; W -0.08 0.08 -3.09; W 0.04 3.12 -0.06; W -3.12 -0.04 -0.06; W 0.05 -3.13 0.01; W 3.13 -0.05 0.01"}}, "in_the_other_searches": {"PBEsol": {"lowest site": {"place": "0.3 Å from a fourfold hollow", "nearest_neighbours_A": "1 W at 2.54, 1 W at 2.56, 1 W at 2.57, 1 W at 2.58, 1 W at 2.94", "size_of_the_adatom's_moment_muB": 0.0}, "saddle of the easiest hop": {"place": "a bridge", "nearest_neighbours_A": "2 W at 2.34, 1 W at 2.72, 1 W at 2.73", "size_of_the_adatom's_moment_muB": 0.0}}}, "clean_surface": {"work_function_eV": {"r²SCAN+rVV10": 4.43, "PBEsol": 4.42, "RPBE": 4.17}, "top_layer's_d_band_centre_from_the_Fermi_level_eV": {"r²SCAN+rVV10": {"W": 0.11}}, "largest_Hirshfeld_moment_of_an_atom_muB": {"r²SCAN+rVV10": 0.47, "PBEsol": 0.0, "RPBE": 0.0}}, "free_atom": {"moment_muB": {"r²SCAN+rVV10": 6.0, "PBEsol": 6.0, "RPBE": 6.0}}, "notes_on_the_results": {"doubts": ["The search in PBEsol ended with a site or path that DFT hadn't converged and that might change a barrier.", "For the clean slab, the program warned in r²SCAN+rVV10 that a lower electronic state was seen but not reached.", "The clean slab is magnetic in r²SCAN+rVV10 (up to 0.47 μB on an atom), but not in PBEsol and RPBE. That magnetism may be an error of the functional, which its values then carry."]}, "run_times": ["r²SCAN+rVV10 relaxation of a bulk metal in the DFT code (1 atoms): 9 s on 8 vCPUs (AMD EPYC).", "r²SCAN+rVV10 relaxation of a clean slab (96 atoms): 1,709 s on 16 vCPUs (AMD EPYC).", "search for sites and paths on the learned potential PET-MAD-S v1.6.0 (97 atoms): 503 s on 8 vCPUs (AMD EPYC).", "r²SCAN+rVV10 single points that steer the search in the DFT code, 9 runs (97 atoms): 522 to 6,301 s each on 16 vCPUs (AMD EPYC).", "search for sites and paths on the learned potential PET-MAD-S v1.6.0, corrected to the DFT points so far, 8 runs (97 atoms): 213 to 2,156 s each on 8 vCPUs (AMD EPYC, Intel Xeon).", "r²SCAN+rVV10 points that settle a minimum, and its search for lower states, in the DFT code, 2 runs (97 atoms): 4,951 to 7,828 s each on 16 vCPUs (AMD EPYC).", "r²SCAN+rVV10 points that settle a saddle, and its search for lower states, in the DFT code, 4 runs (97 atoms): 199 to 308 s each on one H100.", "r²SCAN+rVV10 single point of a clean slab, with the search for lower states, in the DFT code (96 atoms): 4,902 s on 16 vCPUs (AMD EPYC).", "r²SCAN+rVV10 states of a free atom in the DFT code (1 atoms): 25 s on 8 vCPUs (AMD EPYC).", "r²SCAN+rVV10 single points for the adatom's vibrations in the DFT code (97 atoms): 2,458 s on 16 vCPUs (AMD EPYC).", "r²SCAN+rVV10 single points for the adatom's vibrations in the DFT code, 2 runs (97 atoms): 88 to 92 s each on one H100.", "PBEsol relaxation of a bulk metal in the DFT code (1 atoms): 8 s on 8 vCPUs (AMD EPYC).", "PBEsol relaxation of a clean slab, 2 runs (96 atoms): 51 to 537 s each on 16 vCPUs (AMD EPYC).", "PBEsol single point of a clean slab, with the search for lower states, in the DFT code (96 atoms): 509 s on 16 vCPUs (AMD EPYC).", "PBEsol states of a free atom in the DFT code (1 atoms): 10 s on 8 vCPUs (AMD EPYC).", "PBEsol points that settle a minimum, and its search for lower states, in the DFT code (97 atoms): 971 s on 16 vCPUs (AMD EPYC).", "PBEsol points that settle a saddle, and its search for lower states, in the DFT code, 12 runs (97 atoms): 44 to 200 s each on one H100.", "PBEsol single points that steer the search in the DFT code, 9 runs (97 atoms): 13 to 29 s each on one H100.", "PBEsol points that settle a minimum, and its search for lower states, in the DFT code, 5 runs (97 atoms): 46 to 72 s each on one H100.", "search for sites and paths on the learned potential PET-OMAD-S v1.0.0, corrected to the DFT points so far, 9 runs (97 atoms): 1,107 to 2,336 s each on 16 vCPUs (AMD EPYC, Intel Xeon).", "RPBE relaxation of a bulk metal in the DFT code (1 atoms): 7 s on 8 vCPUs (AMD EPYC).", "RPBE relaxation of a clean slab, 2 runs (96 atoms): 40 to 506 s each on 16 vCPUs (AMD EPYC).", "RPBE single point of a clean slab, with the search for lower states, in the DFT code (96 atoms): 444 s on 16 vCPUs (AMD EPYC).", "RPBE states of a free atom in the DFT code (1 atoms): 9 s on 8 vCPUs (AMD EPYC).", "RPBE points that settle a minimum, and its search for lower states, in the DFT code (97 atoms): 1,498 s on 16 vCPUs (AMD EPYC).", "RPBE points that settle a saddle, and its search for lower states, in the DFT code, 3 runs (97 atoms): 58 to 123 s each on one H100.", "r²SCAN+rVV10 points that settle a minimum, and its search for lower states, in the DFT code (97 atoms): 181 s on one H100."]}